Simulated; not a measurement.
{"formula": "Ba2MgSi2O7", "space_group": "P-42_1m", "property": "point defect", "of": {"defect": "F on O's site", "site": ["O", "4e", 0.3593, 0.8593, 0.7487]}, "method": {"name": "HSE06 supercell at one k-point, with the atoms held where r²SCAN left them after a search in PBEsol, and corrected for its size", "program": "VASP 6.6.1, with our DFT code for the band gap and the permittivities, and pydefect 0.10.1 for the correction", "known_error": "Twenty donors' levels were 0.13 eV from measured ones on average, but the eight deeper than 0.1 eV were 0.3 off and the worst 1.2."}, "notes": ["The remaining notes are on the crystal's structure and ground state.", "The gap in r²SCAN is typically 20 to 30% too narrow, by our tests."], "caution": "Some of these results are doubtful; see the notes after them.", "values": {"host_band_gap_eV": 6.27, "stable_charges": [1, -1], "transition_levels": [{"charges": "+1/-1", "above_valence_band_eV": 4.85, "below_conduction_band_eV": 1.42}]}, "structure": {"cell": {"a": 8.214, "c": 5.424}, "sites": [["Ba", "4e", 0.1648, 0.6648, 0.4899], ["Mg", "2a", 0, 0, 0], ["Si", "4e", 0.3629, 0.8629, 0.0448], ["O", "2c", 0, 0.5, 0.8616], ["O", "4e", 0.3593, 0.8593, 0.7487], ["O", "8f", 0.0778, 0.1944, 0.8226]], "relaxed_in": "r²SCAN", "starting_structure": "a calculated one from the Materials Project"}, "ground_state": {"method": "r²SCAN", "program": "our DFT code", "energy_above_hull_meV_per_atom": 0, "magnetic_order": "none"}, "notes_on_the_results": {"notes": ["Charges from +1 to −1 were calculated, in a supercell of 48 atoms whose images lie 9.8 Å apart. There, at one mean-value k-point, away from Γ, VASP relaxed 13 defect structures with PBEsol, and then, with r²SCAN, the best at each charge that the defect held. A relaxation stops, often at its first step in the second functional, once it is predicted to gain under 4 meV more in the first or 8 meV in the second, and that gain is counted. One that runs out of steps may have up to 50 meV left. The size correction (after Kumagai and Oba) uses a static permittivity of 7.4 to 8.0 by axis. Of three sites it is on the one that is lowest at a charge of +1, by 0.24 and 1.20 eV in PBEsol. Its other charges were started only there, and on another site its levels may differ.", "VASP then ran HSE06 on three of the defect's structures and on the perfect cell, with the atoms held. Those are the states that were stable in r²SCAN or might become so, and the hybrid hasn't tested any other charge. The valence-band top is the perfect cell's highest level, moved by r²SCAN's step from its k-point to the true top, and the gap of 6.3 eV is HSE06's by our DFT code.", "As the Fermi level rises through the gap, the defect's charge goes from +1 to −1. (+1/−1) lies 4.85 eV above the valence-band top and 1.42 eV below the conduction-band bottom. It takes more than one electron at once (negative U), and there the charge 0 lies 1.26 eV higher.", "Counting from the valence-band top, the study from r²SCAN's energies, in the same gap, has (+1/−1) at 4.75 eV.", "At a charge of +1, it has 1 Si at 1.66 Å, where O had 1 Si at 1.61 Å. At a charge of −1, it has 2 Mg at 2.15 to 2.96 Å, 2 O at 2.54 Å and 4 Ba at 2.82 to 3.08 Å, where O had 1 Si at 1.61 Å and 2 Ba at 2.66 to 2.83 Å (of which 1 Si is now 3.99 Å away), and lies 3.3 Å off the site.", "At a charge of −1 it has moved so far that it is really an interstitial beside a vacancy. Only the nearest neighbours are listed, so longer bonds may be left out.", "HSE06 often makes so wide a gap too narrow, by a few tenths of an eV or, in the widest, by over 2 eV, so levels may lie further from one edge or both than is given, and one just inside the true gap may be missed."]}, "run_times": {"this_property": ["Our DFT code, r²SCAN single point (24 atoms, 24 k-points): 11 s on 4 vCPUs (AMD EPYC).", "Our DFT code, HSE06 single point with band energies (24 atoms, 16 k-points, bands at 1 k-point): 58 s on 16 vCPUs (AMD EPYC).", "Our DFT code, r²SCAN single point with band energies (24 atoms, 54 k-points, bands at 4 k-points): 17 s on 4 vCPUs (AMD EPYC).", "Our DFT code, r²SCAN DFPT Γ-point phonons, permittivity and Born charges with their ground state (24 atoms, 24 k-points, further k-points of its own for the field's response): 50 s on 16 vCPUs (AMD EPYC).", "pydefect, finite-size charge corrections, 15 runs: 2 to 3 s each on 4 vCPUs (AMD EPYC), summing to 33 s.", "Its runs, timed or not, include those on the perfect crystal, and the semilocal search for the defect's structures."]}}